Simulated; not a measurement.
{"formula": "AlNSBr3", "space_group": "P2_1/c", "property": "electric field gradients and quadrupole couplings", "method": {"name": "r²SCAN+rVV10", "program": "dft", "known_error": "In our tests on 74 crystals, 83 quadrupole couplings of various elements lay typically 10% from the measured ones, and within 25% four times in five, though small ones can be far off."}, "notes": ["The gradients are for atoms at rest. Vzz is the tensor's principal value of largest size. A coupling is the size of eQVzz/h, for the isotope's tabulated quadrupole moment Q (Stone, IAEA, INDC(NDS)-0833, 2021). A site's number counts its element's sites in the structure's order."], "caution": "Some of these results are doubtful; see the notes after them.", "structure": {"cell": {"a": 7.477, "b": 9.807, "c": 9.728, "beta": 115.3}, "sites": [["Al", "4e", 0.2273, 0.1296, 0.3391], ["N", "4e", 0.0985, 0.0441, 0.4524], ["S", "4e", 0.145, 0.5304, 0.1173], ["Br", "4e", 0.0642, 0.6691, 0.3726], ["Br", "4e", 0.3733, 0.1743, 0.9538], ["Br", "4e", 0.4115, 0.5334, 0.7903]], "relaxed_in": "r²SCAN+rVV10", "starting_structure": "a measured one from the Crystallography Open Database"}, "values": {"sites": {"Al": {"Vzz_1e21_V_per_m2": 1.53, "asymmetry": 0.72, "isotope": "27Al", "quadrupole_coupling_size_MHz": 5.41, "highest_NQR_line_MHz": 1.5}, "N": {"Vzz_1e21_V_per_m2": 5.41, "asymmetry": 0.14, "isotope": "14N", "quadrupole_coupling_size_MHz": 2.67, "highest_NQR_line_MHz": 2.1}, "S": {"Vzz_1e21_V_per_m2": 20.3, "asymmetry": 0.84, "isotope": "33S", "quadrupole_coupling_size_MHz": 34.0, "highest_NQR_line_MHz": 18.9}, "Br1": {"Vzz_1e21_V_per_m2": 23.7, "asymmetry": 0.68, "Vzz_axis": "towards a neighbouring Al", "isotope": "79Br", "quadrupole_coupling_size_MHz": 177, "highest_NQR_line_MHz": 95.0}, "Br2": {"Vzz_1e21_V_per_m2": 28.9, "asymmetry": 0.14, "Vzz_axis": "towards a neighbouring Al", "isotope": "79Br", "quadrupole_coupling_size_MHz": 216, "highest_NQR_line_MHz": 108}, "Br3": {"Vzz_1e21_V_per_m2": 27.3, "asymmetry": 0.45, "Vzz_axis": "towards a neighbouring Al", "isotope": "79Br", "quadrupole_coupling_size_MHz": 204, "highest_NQR_line_MHz": 105}}}, "ground_state": {"method": "r²SCAN+rVV10", "program": "dft", "energy_above_hull_meV_per_atom": 146, "magnetic_order": "none"}, "notes_on_the_results": {"notes": ["By Löwdin's projections, Br1's p orbital along the axis of Vzz holds 1.65 electrons, and the two across it 1.88 each on average; Br2's p orbital along the axis of Vzz holds 1.62 electrons, and the two across it 1.89 each on average; Br3's p orbital along the axis of Vzz holds 1.62 electrons, and the two across it 1.88 each on average. These counts move charge from anions to cations, so they compare only between sites with like neighbours, and to about 0.03 electron. In our tests such counts followed large changes of a gradient, but not always those of about 10%.", "Where the asymmetry is near 1, Vzz's sign and axis say little.", "The remaining notes are on the crystal's structure and ground state.", "In our tests on crystals of molecules, so narrow a gap in r²SCAN+rVV10 was typically 25 to 40% narrower than HSE06's, which may itself be too narrow."]}, "run_times": {"this_property": ["r²SCAN+rVV10 single point with electric field gradients (24 atoms, 72 k-points): 16 s on 16 vCPUs (Intel Xeon).", "r²SCAN+rVV10 single point (24 atoms, 72 k-points): 14 s on 16 vCPUs (AMD EPYC).", "Together these used 8.0 vCPU-minutes."]}}